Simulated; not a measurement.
{"formula": "BePH3", "space_group": "C2", "property": "effective masses", "method": {"name": "r²SCAN+rVV10 without spin–orbit coupling or phonons, as the bare bands' conductivity masses, averaged over each edge's carriers at 300 K", "program": "The DFT code and BoltzTraP2 26.3.1", "known_error": "In our tests against HSE06 with spin–orbit coupling, r²SCAN's mean masses were 8% off for the electrons of 12 semiconductors and 13% off for the holes of nine, which were mostly too light."}, "notes": ["The layers lie in the ab plane.", "A carrier's mass is the harmonic mean over directions.", "The distance to the next band is the least at one k-point, among the states within 0.1 eV of the edge.", "Values are capped at 50 mₑ. A heavier mass is only rough, and the interpolation's noise can make it far too light.", "Coordinates of k are in the reciprocal axes of the conventional cell.", "The remaining notes are on the crystal's structure and ground state.", "The gap in r²SCAN+rVV10 is typically 20 to 30% too narrow, by our tests."], "values": {"electron_mass_mₑ": 0.73, "electron_masses_by_direction_mₑ": {"at 17° from a": 0.64, "along b": 0.75, "at 17° from the normal to the ab plane": 0.83}, "electron_mass_within_layers_mₑ": 0.7, "electron_density_of_states_mass_mₑ": 1.3, "effective_density_of_conduction_states_at_300_K_per_cm3": 3.9e+19, "conduction_bottom_at": "zone-boundary point k = (0.5, 0.5, −0.5)", "distance_to_the_next_conduction_band_eV": 0.88, "hole_mass_mₑ": 0.74, "hole_masses_by_direction_mₑ": {"along a": 0.49, "along b": 0.5, "normal to the ab plane": "over 50"}, "hole_mass_within_layers_mₑ": 0.5, "hole_density_of_states_mass_mₑ": 2.4, "effective_density_of_valence_states_at_300_K_per_cm3": 9.1e+19, "valence_top_at": "near k = (0.97, 0, −0.2)", "distance_to_the_next_valence_band_eV": 1.35}, "structure": {"cell": {"a": 8.772, "b": 6.863, "c": 4.462, "beta": 106.15}, "sites": [["Be", "4c", 0.1135, 0, 0.4931], ["P", "4c", 0.2393, 0.2733, 0.6142], ["H", "4c", 0.0384, 0.9885, 0.748], ["H", "4c", 0.1368, 0.3812, 0.7477], ["H", "4c", 0.1602, 0.7106, 0.0949]], "relaxed_in": "r²SCAN+rVV10", "starting_structure": "a calculated one from the Alexandria database"}, "ground_state": {"method": "r²SCAN+rVV10", "program": "dft", "energy_above_hull_meV_per_atom": 51, "magnetic_order": "none"}, "notes_on_the_results": {"notes": ["Holes, whose edge lies at a point near k = (0.97, 0, −0.2): 0.49 mₑ along a, 0.50 along b and 65 normal to the ab plane, with a harmonic mean of 0.74. Within the layers the mass runs from 0.49 mₑ along a to 0.50 along b, with a harmonic mean of 0.50. Their density-of-states mass, with all bands and valleys, is 2.35 mₑ. At the edge's own wavevector, the next band lies 1.48 eV lower. Among the states within 0.1 eV of the edge, that vertical distance falls to about 1.35 eV.", "The remaining notes are on the crystal's structure and ground state.", "The crystal's relaxation began in space group P1 with 10 atoms in the primitive cell, and ended within 0.03 Å of the higher symmetry of space group C2."]}, "run_times": {"this_property": ["r²SCAN+rVV10 single point with band energies, 5 runs (10 atoms, 80 k-points): from 5 s (bands at 212 k-points) to 8 s (bands at 266 k-points) on 16 vCPUs, summing to 29 s.", "r²SCAN+rVV10 single point with band energies (10 atoms, 80 k-points, bands at 1 k-point): 7 s on 4 vCPUs (Intel Xeon).", "BoltzTraP2, band interpolation and Boltzmann transport (10 atoms, 2 bands, 735 irreducible k-points): 9 s on 4 vCPUs (AMD EPYC).", "Together these used 8.8 vCPU-minutes."]}}